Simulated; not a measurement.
{"formula": "Ca5Pd4", "space_group": "Pnma", "property": "relaxed structure and formation energy", "method": {"name": "r²SCAN", "program": "dft", "known_error": "On alloys and other crystals with few anions or none in our tests, it missed measured formation enthalpies by 0.05 eV per atom and volumes by 1.5% on average. Its competing phases and elements may have used any of our builds. Put on one zero, their energies agreed within 0.13 meV per atom in nine of ten, but about one magnetic run in fifty ended in another state."}, "notes": ["A learned potential took the relaxation's first steps, and DFT finished it. No distortion of lower symmetry was looked for, except any that an order of spins or orbitals brings, so the crystal may be unstable against one.", "The hull is built from a list of measured and predicted phases of these elements, in the same method. Most of those were relaxed by a learned potential and then loosely by DFT, which in a few left the potential's cell as it was.", "In our tests the cohesive energies of 22 transition metals missed by 0.4 eV per atom on average, and a compound carries its elements' errors in proportion.", "The states at the Fermi level are averaged over about 0.1 eV.", "A label such as Ca1 counts that element's sites, in the structure's order.", "The formation energy is relative to fcc Ca and fcc Pd (ferromagnetic in r²SCAN, unlike the real metal; the moments lower that metal by about 10 meV per Pd atom)."], "caution": "Some of these results are doubtful; see the notes after them.", "structure": {"cell": {"a": 7.537, "b": 14.851, "c": 7.798}, "sites": [["Ca", "4c", 0.1663, 0.25, 0.0103], ["Ca", "8d", 0.0092, 0.5959, 0.68], ["Ca", "8d", 0.1747, 0.621, 0.1696], ["Pd", "4c", 0.0332, 0.25, 0.6091], ["Pd", "4c", 0.285, 0.25, 0.3635], ["Pd", "8d", 0.162, 0.0416, 0.9714]], "relaxed_in": "r²SCAN", "before_relaxation": {"source": "a guess, made by putting other elements into another crystal's structure, and relaxing or resizing it with learned potentials", "space_group": "Pnma", "cell": {"a": 7.538, "b": 14.838, "c": 7.81}, "sites": [["Ca", "4c", 0.1645, 0.25, 0.0107], ["Ca", "8d", 0.0071, 0.5944, 0.679], ["Ca", "8d", 0.1749, 0.6224, 0.1704], ["Pd", "4c", 0.0315, 0.25, 0.6014], ["Pd", "4c", 0.2871, 0.25, 0.3609], ["Pd", "8d", 0.1638, 0.0397, 0.9703]]}}, "values": {"formation_energy_eV_per_atom": -0.642, "energy_above_hull_meV_per_atom": 1, "cohesive_energy_eV_per_atom": 3.62, "band_gap_eV": 0.0, "states_at_fermi_level_per_eV_per_atom": 0.36, "unenhanced_sommerfeld_coefficient_mJ_per_K2_per_mol_of_atoms": 0.85, "density_g_per_cm3": 4.76, "volume_Å3_per_atom": 24.24, "magnetic_order": "none", "dimensions_of_bonding": 3, "is_polar": false, "nearest_neighbours_Å": {"Pd–Pd": 2.7, "Ca–Pd": 2.87}, "neighbours": {"Ca1": "6 Pd at 2.90 to 3.29 Å and 8 Ca at 3.49 to 3.60 Å", "Ca2": "7 Pd at 3.07 to 3.52 Å and 4 Ca at 3.58 to 3.73 Å", "Ca3": "6 Pd at 2.87 to 3.08 Å and 5 Ca at 3.49 to 3.83 Å", "Pd1": "1 Pd at 2.70 Å and 8 Ca at 2.92 to 3.29 Å", "Pd2": "1 Pd at 2.70 Å and 8 Ca at 2.90 to 3.20 Å", "Pd3": "1 Pd at 2.77 Å and 8 Ca at 2.87 to 3.52 Å"}, "lowest_mixture_of_other_formulas": [{"formula": "Ca3Pd2", "space_group": "R-3", "share_of_atoms": 0.556, "formation_energy_eV_per_atom": -0.621, "structure_is_from": "the Materials Project"}, {"formula": "CaPd", "space_group": "Cmcm", "share_of_atoms": 0.444, "formation_energy_eV_per_atom": -0.67, "structure_is_by_analogy": true}], "energy_above_that_mixture_meV_per_atom": 1}, "notes_on_the_results": {"notes": ["Learned potentials relaxed some other structures of this formula and put them higher, and DFT didn't calculate them, so one may still be lower. The nearest is in space group C2/m, and is estimated to lie about 25 meV per atom higher.", "The relaxed crystal is itself among the listed phases, one built by analogy with a form of Sr₅Pb₄.", "No lower state came from starting with parallel spins."]}, "run_times": {"relaxation_and_ground_state": ["The learned potential PET-MAD, first guess at the structure, which DFT may not use (36 atoms): 11 s on 4 vCPUs (AMD EPYC).", "r²SCAN single point, 5 runs (36 atoms): from 18 s (48 k-points, light settings) to 60 s (120 k-points) on 16 vCPUs (Intel Xeon), summing to 3.5 min.", "r²SCAN relaxation (36 atoms, 48 k-points, 4 steps): 21 s on 16 vCPUs (AMD EPYC).", "r²SCAN single point with band energies (36 atoms, 72 k-points, bands at 86 k-points): 48 s on 16 vCPUs (AMD EPYC).", "Together these used 75 vCPU-minutes."]}}